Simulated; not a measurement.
{"formula": "LaHP2O7·3H2O", "space_group": "Aea2", "property": "electric field gradients and quadrupole couplings", "method": {"name": "r²SCAN+rVV10", "program": "dft", "known_error": "In our tests on 74 crystals, 83 quadrupole couplings of various elements lay typically 10% from the measured ones, and within 25% four times in five, though small ones can be far off."}, "notes": ["The gradients are for atoms at rest. Vzz is the tensor's principal value of largest size. A coupling is the size of eQVzz/h, for the isotope's tabulated quadrupole moment Q (Stone, IAEA, INDC(NDS)-0833, 2021). A site's number counts its element's sites in the structure's order.", "Our tests had no ²H. Where water or a CH₃, NH₃ or NH₄ group turns, a measured coupling is an average, and can be far smaller.", "The remaining notes are on the crystal's structure and ground state.", "The gap in r²SCAN+rVV10 is typically 20 to 30% too narrow, by our tests."], "caution": "Some of these results are doubtful; see the notes after them.", "structure": {"cell": {"a": 13.551, "b": 18.19, "c": 6.769}, "sites": [["La", "8b", 0.0701, 0.2077, 0.0026], ["H", "8b", 0.0856, 0.3852, 0.0797], ["H", "8b", 0.0461, 0.3812, 0.861], ["H", "8b", 0.114, 0.0501, 0.772], ["H", "8b", 0.0848, 0.114, 0.6299], ["H", "8b", 0.159, 0.0673, 0.2104], ["H", "8b", 0.2106, 0.1365, 0.2984], ["H", "8b", 0.2612, -0.0362, 0.2015], ["P", "8b", 0.1392, 0.4227, 0.503], ["P", "8b", 0.1648, 0.2694, 0.4958], ["O", "8b", 0.0386, 0.4039, 0.5809], ["O", "8b", 0.0451, 0.3566, 0.9891], ["O", "8b", 0.0968, 0.2559, 0.671], ["O", "8b", 0.0975, 0.273, 0.3146], ["O", "8b", 0.1177, 0.1034, 0.7545], ["O", "8b", 0.1412, 0.4505, 0.2918], ["O", "8b", 0.1477, 0.1182, 0.2499], ["O", "8b", 0.1934, 0.4782, 0.6423], ["O", "8b", 0.2098, 0.3517, 0.5196], ["O", "8b", 0.2475, 0.2201, 0.9792]], "relaxed_in": "r²SCAN+rVV10", "starting_structure": "a measured one from the Crystallography Open Database"}, "values": {"sites": {"La": {"Vzz_1e21_V_per_m2": 6.55, "asymmetry": 0.37, "Vzz_axis": "at 89° to its shortest bond (to O)", "isotope": "139La", "quadrupole_coupling_size_MHz": 32.6, "highest_NQR_line_MHz": 6.89}, "H1": {"Vzz_1e21_V_per_m2": 3.76, "asymmetry": 0.12, "isotope": "2H", "quadrupole_coupling_size_MHz": 0.26, "highest_NQR_line_MHz": 0.203}, "H2": {"Vzz_1e21_V_per_m2": 3.66, "asymmetry": 0.13, "isotope": "2H", "quadrupole_coupling_size_MHz": 0.253, "highest_NQR_line_MHz": 0.198}, "H3": {"Vzz_1e21_V_per_m2": 3.57, "asymmetry": 0.13, "isotope": "2H", "quadrupole_coupling_size_MHz": 0.247, "highest_NQR_line_MHz": 0.194}, "H4": {"Vzz_1e21_V_per_m2": 3.81, "asymmetry": 0.13, "isotope": "2H", "quadrupole_coupling_size_MHz": 0.263, "highest_NQR_line_MHz": 0.206}, "H5": {"Vzz_1e21_V_per_m2": 3.58, "asymmetry": 0.13, "isotope": "2H", "quadrupole_coupling_size_MHz": 0.247, "highest_NQR_line_MHz": 0.193}, "H6": {"Vzz_1e21_V_per_m2": 3.91, "asymmetry": 0.11, "isotope": "2H", "quadrupole_coupling_size_MHz": 0.27, "highest_NQR_line_MHz": 0.21}, "H7": {"Vzz_1e21_V_per_m2": 1.82, "asymmetry": 0.13, "isotope": "2H", "quadrupole_coupling_size_MHz": 0.126, "highest_NQR_line_MHz": 0.099}, "P1": {"Vzz_1e21_V_per_m2": 5.34, "asymmetry": 0.9}, "P2": {"Vzz_1e21_V_per_m2": 5.58, "asymmetry": 0.57}, "O1": {"Vzz_1e21_V_per_m2": 8.06, "asymmetry": 0.23, "isotope": "17O", "quadrupole_coupling_size_MHz": 4.99, "highest_NQR_line_MHz": 1.48}, "O2": {"Vzz_1e21_V_per_m2": -13.8, "asymmetry": 0.8, "isotope": "17O", "quadrupole_coupling_size_MHz": 8.57, "highest_NQR_line_MHz": 2.34}, "O3": {"Vzz_1e21_V_per_m2": 8.5, "asymmetry": 0.17, "isotope": "17O", "quadrupole_coupling_size_MHz": 5.26, "highest_NQR_line_MHz": 1.57}, "O4": {"Vzz_1e21_V_per_m2": 7.92, "asymmetry": 0.26, "isotope": "17O", "quadrupole_coupling_size_MHz": 4.9, "highest_NQR_line_MHz": 1.45}, "O5": {"Vzz_1e21_V_per_m2": -14.3, "asymmetry": 0.75, "isotope": "17O", "quadrupole_coupling_size_MHz": 8.83, "highest_NQR_line_MHz": 2.44}, "O6": {"Vzz_1e21_V_per_m2": 8.27, "asymmetry": 0.14, "isotope": "17O", "quadrupole_coupling_size_MHz": 5.12, "highest_NQR_line_MHz": 1.53}, "O7": {"Vzz_1e21_V_per_m2": -13.3, "asymmetry": 0.82, "isotope": "17O", "quadrupole_coupling_size_MHz": 8.22, "highest_NQR_line_MHz": 2.24}, "O8": {"Vzz_1e21_V_per_m2": 11.4, "asymmetry": 0.8, "isotope": "17O", "quadrupole_coupling_size_MHz": 7.08, "highest_NQR_line_MHz": 1.93}, "O9": {"Vzz_1e21_V_per_m2": 12.0, "asymmetry": 0.65, "isotope": "17O", "quadrupole_coupling_size_MHz": 7.42, "highest_NQR_line_MHz": 2.08}, "O10": {"Vzz_1e21_V_per_m2": 8.25, "asymmetry": 0.19, "isotope": "17O", "quadrupole_coupling_size_MHz": 5.11, "highest_NQR_line_MHz": 1.52}}}, "ground_state": {"method": "r²SCAN+rVV10", "program": "dft", "energy_above_hull_meV_per_atom": 19, "magnetic_order": "none"}, "notes_on_the_results": {"notes": ["Where the asymmetry is near 1, Vzz's sign and axis say little."]}, "run_times": {"this_property": ["r²SCAN+rVV10 single point with electric field gradients (80 atoms, 48 k-points): 53 s on 16 vCPUs (Intel Xeon)."]}}